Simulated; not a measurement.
{"formula": "HgGaAlSe4", "space_group": "I-4", "property": "relaxed structure and formation energy", "method": {"name": "r²SCAN+rVV10", "program": "dft"}, "notes": ["A learned potential took the relaxation's first steps, and DFT finished it. No distortion of lower symmetry was looked for, except any that an order of spins or orbitals brings, so the crystal may be unstable against one.", "The values with spin–orbit coupling rest on a further run, with no atom moved. All the others leave it out.", "The hull is built from a list of measured and predicted phases of these elements, in the same method. Most of those were relaxed by a learned potential and then loosely by DFT, which in a few left the potential's cell as it was.", "Our list of phases has no other structure of this formula, so none was compared.", "The gap in r²SCAN+rVV10 is typically 20 to 30% too narrow, by our tests.", "With spin–orbit coupling a gap in r²SCAN+rVV10 is usually too narrow, so it needn't be nearer the real one than the gap without."], "structure": {"cell": {"a": 5.752, "c": 10.81}, "sites": [["Hg", "2a", 0, 0, 0], ["Ga", "2c", 0, 0.5, 0.25], ["Al", "2b", 0, 0, 0.5], ["Se", "8g", 0.2229, 0.2371, 0.6386]], "relaxed_in": "r²SCAN+rVV10", "before_relaxation": {"source": "a calculated one from the Open Quantum Materials Database", "space_group": "I-4", "cell": {"a": 5.859, "c": 10.965}, "sites": [["Hg", "2a", 0, 0, 0], ["Ga", "2c", 0, 0.5, 0.25], ["Al", "2b", 0, 0, 0.5], ["Se", "8g", 0.223, 0.2349, 0.638]]}}, "values": {"formation_energy_eV_per_atom": -0.702, "energy_above_hull_meV_per_atom": 3, "cohesive_energy_eV_per_atom": 3.32, "band_gap_eV": 1.81, "gap_is_direct": true, "least_direct_gap_eV": 1.81, "density_g_per_cm3": 5.69, "volume_Å3_per_atom": 25.55, "magnetic_order": "none", "formation_energy_with_spin_orbit_eV_per_atom": -0.705, "band_gap_with_spin_orbit_eV": 1.69, "least_direct_gap_with_spin_orbit_eV": 1.69, "dimensions_of_bonding": 3, "is_polar": false, "nearest_neighbours_Å": {"Al–Se": 2.4, "Ga–Se": 2.42, "Hg–Se": 2.66}, "neighbours": {"Hg": "4 Se at 2.66 Å [HgSe₄ tetrahedron]", "Ga": "4 Se at 2.42 Å [GaSe₄ tetrahedron, angles 104 to 120°]", "Al": "4 Se at 2.40 Å [AlSe₄ tetrahedron, angles 103 to 113°]", "Se": "1 Al at 2.40 Å, 1 Ga at 2.42 Å and 1 Hg at 2.66 Å"}, "shortest_distances_of_other_pairs_Å": {"Hg–Ga": 3.95, "Ga–Al": 3.95}, "lowest_mixture_of_other_formulas": [{"formula": "HgAl2Se4", "space_group": "I-4", "share_of_atoms": 0.5, "formation_energy_eV_per_atom": -0.813, "structure_is_from": "the Materials Project"}, {"formula": "HgGa2Se4", "space_group": "I-4", "share_of_atoms": 0.5, "formation_energy_eV_per_atom": -0.596, "structure_is_from": "the Materials Project"}], "energy_above_that_mixture_meV_per_atom": 3}, "notes_on_the_results": {"notes": ["Through its 4 Se, Hg shares corners with 4 Ga and 4 Al. Through its 4 Se, Ga shares corners with 4 Hg and 4 Al. Through its 4 Se, Al shares corners with 4 Hg and 4 Ga.", "The formation energy is relative to solid Hg, α-Ga, fcc Al and trigonal Se.", "No moments survive from a start with parallel spins.", "The band gap is direct, at Γ."], "on_the_method": {"known_error": "On compounds with a large volume per atom in our tests, it missed measured formation enthalpies by 0.06 eV per atom and volumes by 1.7% on average. Its competing phases and elements may have used any of our builds. Put on one zero, their energies agreed within 0.13 meV per atom in nine of ten, but about one magnetic run in fifty ended in another state."}}, "run_times": {"relaxation_and_ground_state": ["The learned potential PET-MAD, first guess at the structure, which DFT may not use (7 atoms): 10 s on 4 vCPUs (Intel Xeon).", "r²SCAN+rVV10 single point, 3 runs (7 atoms): from 4 s (32 k-points) to 29 s (245 k-points) on 4 vCPUs, summing to 45 s.", "r²SCAN+rVV10 relaxation (7 atoms, 4×4×4 k-mesh, 5 steps): 11 s on 4 vCPUs (AMD EPYC).", "r²SCAN+rVV10 single point with band energies, 2 runs (7 atoms, 4×4×4 k-mesh): 10 s (bands at 18 k-points) and 12 s (bands at 62 k-points) on 4 vCPUs.", "r²SCAN+rVV10+SOC single point with band energies (7 atoms, 32 k-points, bands at 9 k-points): 18 s on 4 vCPUs (Intel Xeon).", "r²SCAN+rVV10+SOC single point with band energies (7 atoms, 32 k-points, with a search for the band edges over many further k-points): 17 s on 16 vCPUs (Intel Xeon).", "Together these used 12 vCPU-minutes."]}}